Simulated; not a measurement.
{"formula": "Tl2CaF8", "space_group": "C2/m", "property": "effective masses", "method": {"name": "r²SCAN without spin–orbit coupling or phonons, as the bare bands' conductivity masses, averaged over each edge's carriers at 300 K", "program": "The DFT code and BoltzTraP2 26.3.1", "known_error": "We have no test on bands as narrow as its holes', whose masses depend strongly on the functional, and whose real carriers often hop as small polarons, while in our tests the electrons' masses of 12 semiconductors were 8% off HSE06's."}, "notes": ["A carrier's mass is the harmonic mean over directions.", "The distance to the next band is the least at one k-point, among the states within 0.1 eV of the edge.", "Coordinates of k are in the reciprocal axes of the conventional cell.", "The remaining notes are on the crystal's structure and ground state.", "The gap of a halide in r²SCAN is typically 25 to 35% too narrow, by our tests."], "values": {"electron_mass_mₑ": 0.63, "electron_masses_by_direction_mₑ": {"at 4° from [10−1]": 0.54, "along b": 0.59, "at 23° from the normal to the ab plane": 0.82}, "electron_density_of_states_mass_mₑ": 0.62, "effective_density_of_conduction_states_at_300_K_per_cm3": 1.2e+19, "conduction_bottom_at": "Γ", "distance_to_the_next_conduction_band_eV": 2.36, "hole_mass_mₑ": 5.9, "hole_masses_by_direction_mₑ": {"at 14° from [10−1]": 3.0, "along b": 7.8, "at 16° from [101]": 25}, "hole_density_of_states_mass_mₑ": 15, "effective_density_of_valence_states_at_300_K_per_cm3": 1.5e+21, "valence_top_at": "near k = (0.29, 0.39, 0.13)", "distance_to_the_next_valence_band_eV": 0.0}, "structure": {"cell": {"a": 9.324, "b": 6.919, "c": 5.434, "beta": 103.74}, "sites": [["Tl", "4i", 0.3212, 0, 0.5596], ["Ca", "2a", 0, 0, 0], ["F", "4i", 0.1742, 0, 0.7945], ["F", "4i", 0.4354, 0, 0.2565], ["F", "8j", 0.1443, 0.1933, 0.3024]], "relaxed_in": "r²SCAN", "starting_structure": "a calculated one from the Alexandria database"}, "ground_state": {"method": "r²SCAN", "program": "dft", "energy_above_hull_meV_per_atom": 31, "magnetic_order": "none"}, "run_times": {"this_property": ["r²SCAN single point with band energies, 2 runs (11 atoms, 60 k-points): 6 s (bands at 1 k-point) and 21 s (bands at 97 k-points) on 4 vCPUs (Intel Xeon).", "r²SCAN single point with band energies, 4 runs (11 atoms, 60 k-points): from 5 s (bands at 320 k-points) to 16 s (bands at 263 k-points) on 16 vCPUs, summing to 43 s.", "BoltzTraP2, band interpolation and Boltzmann transport (11 atoms, 9 bands, 618 irreducible k-points): 8 s on 4 vCPUs (AMD EPYC).", "Together these used 14 vCPU-minutes."]}}